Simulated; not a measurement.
{"formula": "Ti3NbIr2", "space_group": "Cmmm", "property": "plasma frequency and Fermi velocity", "method": {"name": "r²SCAN", "program": "The DFT code and BoltzTraP2 26.3.1", "known_error": "In our tests on 28 metals, its plasma frequencies missed the measured ones by 13% in the median and were mostly too high, most of all in the magnets Fe and FeSn, at 1.7 and 2.6 times the measured."}, "notes": ["BoltzTraP2 interpolated the bands from 6741 irreducible k-points. The sums over the Fermi surface are at 300 K, without spin–orbit coupling. The plasma frequency is Drude's, unscreened. All electrons are taken to have one mean free path λ, which isn't calculated. Correlations that make electrons heavier are left out."], "structure": {"cell": {"a": 4.464, "b": 13.468, "c": 3.065}, "sites": [["Ti", "2a", 0, 0, 0], ["Ti", "4i", 0, 0.3316, 0], ["Nb", "2c", 0.5, 0, 0.5], ["Ir", "4j", 0, 0.1685, 0.5]], "relaxed_in": "r²SCAN", "starting_structure": "a calculated one from the Alexandria database"}, "values": {"plasma_frequency_eV": 4.27, "rms_fermi_velocity_1e5_m_per_s": 4.87, "resistivity_times_mean_free_path_1e-16_ohm_m2": 14.0, "lowest_plasma_frequency_eV": 3.38, "highest_plasma_frequency_eV": 4.94, "resistivity_times_mean_free_path_along_best_axis_1e-16_ohm_m2": 9.88, "resistivity_times_mean_free_path_along_worst_axis_1e-16_ohm_m2": 25.7}, "ground_state": {"method": "r²SCAN", "program": "dft", "energy_above_hull_meV_per_atom": 3, "magnetic_order": "none"}, "notes_on_the_results": {"notes": ["The plasma frequency is 4.94 eV along c, 4.35 along a and 3.38 along b, with a root mean square of 4.27. On their own k-mesh, these sums have 0.45 states per eV and atom at the Fermi level.", "The resistivity times λ is 9.88 × 10⁻¹⁶ Ω m² along c, 13.5 along a and 25.7 along b, with a harmonic mean of 14.0."]}, "run_times": {"this_property": ["r²SCAN single point with band energies, 5 runs (6 atoms, 486 k-points): from 23 s (bands at 149 k-points) to 33 s (bands at 320 k-points) on 4 vCPUs (AMD EPYC), summing to 2.3 min.", "r²SCAN single point with band energies, 8 runs (6 atoms, 486 k-points): from 10 s (bands at 360 k-points) to 28 s (bands at 1,685 k-points) on 16 vCPUs (AMD EPYC), summing to 2.4 min.", "BoltzTraP2, band interpolation and Boltzmann transport, 4 runs (6 atoms): from 6 s (6 bands, 149 irreducible k-points) to 49 s (7 bands, 2,430 irreducible k-points) on 4 vCPUs (AMD EPYC), summing to 76 s.", "BoltzTraP2, band interpolation and Boltzmann transport (6 atoms, 7 bands, 6,741 irreducible k-points): 2.5 min on 32 vCPUs (AMD EPYC).", "Together these used 2.2 vCPU-hours."]}}